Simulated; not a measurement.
{"property": "core-level binding energies and their shifts (XPS)", "surface": "fluorinated monoclinic HfO₂(-111), with 18.3 F per nm²", "species": "EtSH (ethanethiol), adsorbed whole. Its S is bonded to 1 Hf of the surface. Within the slab 1 Hf–F bond opened.", "structure_from": "r²SCAN+rVV10 in our DFT code relaxed it, after a search with a learned potential. It's the lowest structure found in which the adsorbate stays whole, and its reactions, which may lead lower, weren't searched for. In that functional it lies at -0.95 eV from the clean slab and the free adsorbate.", "series": ["Core levels after adsorption of H2S and the thiols, RSH, on fluorinated monoclinic HfO₂(-111), with 18.3 F per nm², changing the group R", "Core levels after adsorption of ethyl compounds, EtX, on fluorinated monoclinic HfO₂(-111), with 18.3 F per nm², changing the head group X", "Core levels after adsorption of EtSH on fluorinated crystalline oxides, changing the oxide", "Core levels after adsorption of EtSH on monoclinic HfO₂(-111), changing how the surface is ended"], "slab": "The slab was cut from the bulk crystal, with 3 trilayers, of which the lowest is held. Some of the top layer's O were each exchanged for two F, at places that were sought with the learned potential PET-MAD and ranked in r²SCAN+rVV10. That layer is an oxyfluoride, with about a quarter of the F below the surface. Its back has the same ending, which is held too. Here its cell has 48 F, 36 Hf, 48 O, 2 C, S and 6 H in all, on 1.31 nm², which makes 0.76 of the added species per nm². The clean face is metastable, as a rearranged form of a slab of 132 atoms lies about 2.0 eV lower in r²SCAN+rVV10.", "definition": "A binding energy is the energy that takes one electron out of that atom's core shell, with the other electrons relaxed and the nuclei held, as in the main line of an X-ray photoelectron spectrum (XPS). It counts from the clean face's vacuum level, with the substrate's own lines held where they are on the clean face, as spectra are aligned in practice. A measured spectrum counts from the sample's Fermi level, and so lies several eV lower, so it's the distances between the lines here, the substrate's included, that compare with one. A shift is this line less the other, so that a positive one is a higher binding energy. Its initial-state part is the change in the depth of the shell's Kohn–Sham level without a hole, and its final-state part is the rest, which is negative where the hole is better screened. Satellites, multiplets and vibrations are left out.", "method": "Plane-wave PAW DFT in VASP 6.6.1, in r²SCAN, HSE06 and PBEsol, all on that one structure, with a cutoff of 450 eV, real-space projectors, Gaussian smearing of 0.05 eV, the Γ point, and the Coulomb kernel cut off across the vacuum. The PAW files are F, Hf_sv_GW, O, C, S_GW and H. Each energy is the difference of two self-consistent total energies, with and without the hole (ΔSCF). The hole is spherical and has no spin, and the rest of the core is frozen. The runs have no spin. The electron leaves the slab. Our own classical correction turns the thin slab, with a hole in every cell, into a thick solid with one hole. It treats the hole as a charge in a layered dielectric (after Komsa and Pasquarello, Phys. Rev. Lett. 110, 095505, 2013), whose permittivity is the slab's own answer to a field in r²SCAN. With a hole the bands' fillings are held, with few or no empty bands, so VASP's warnings of too few bands and of their order are expected. The energy is minimised until a step gains under 3 meV, or for at most 16 steps (twice, if those still gain over 30), in PBEsol from the ground state's orbitals, and then in each other functional from the last one's. That aims at the state which grows out of the ground state, though where the hole pulls an empty level down, electrons can drift into it. Charges are Bader's, from critic2, and count the hole's own. They're only a rough guide to a shift, since a hole makes its atom's basin swell, and the border between two atoms of one element moves easily. So a species' gain of Bader electrons overstates what the hole draws from the slab, most of all where its atom is bonded to the surface. A bond here is a distance within about 0.4 Å of the sum of two covalent radii.", "scale": "The calculation gives only differences, so each functional is made to match one measured line of each element, which no shift depends on: S 2p3/2 at 170.2 eV in H2S gas (as given by Jolly, 1980); C 1s at 290.84 eV in CH4 gas (as given by Wang and Chong, 2025); Hf 4f7/2 at 14.2 eV from the Fermi level in hafnium (as given by the X-Ray Data Booklet), with HSE06 made to match r²SCAN on HfCl4 gas instead; F 1s at 694.31 eV in HF gas (as given by Beach, 1985); O 1s at 539.9 eV in H2O gas (as given by Ozaki et al., 2016). ", "known_errors": "Our lab check was on OH, water and small molecules on oxides, half of them on TiO₂. r²SCAN missed 14 measured shifts between two lines of one element in one sample by 0.30 eV on average, or 11% of their mean size (HSE06 by 0.31 eV and PBEsol by 0.29 eV), and by 1.1 at most, and had the right sign in 14 of the 14 of 0.2 eV or more. It missed 4 distances between lines of unlike elements by 0.34 eV on average, or 0.16% (HSE06 by 0.26 eV and PBEsol by 0.53 eV), and by 0.5 at most. That met our own marks. It had no case like this one, with such a species on this sort of substrate, so these values' errors may be larger. A transition metal's own line in a compound is less sure: r²SCAN missed 6 measured shifts of Ti, Cr, Fe and Co between gases by 0.45 eV on average, or 18% (HSE06 by 0.30 eV). The scale of Hf is set in a metallic crystal, and carries over to other materials less well. On such scales r²SCAN's binding energies of gases were off from measurements by -0.1 to +0.1 eV for Sn, -1.2 to -0.3 eV for Ti, -1.1 to -0.3 eV for Cr, +0.3 to +0.4 eV for Fe and +0.2 to +0.9 eV for Co (at most 0.3%), and no other element was tested. A distance between such a line and another element's has that error too, and shifts between like compounds should be surer. On the molecules by which we chose the PAW files, r²SCAN's shifts differed on average from those of all-electron PySCF, whose whole core relaxes, by 0.29 eV for S (6%; 6 molecules; 0.05 eV in the final-state part alone), 0.05 eV for C (1%; 10 molecules; 0.03 eV in the final-state part alone), 0.04 eV for Hf (2%; 3 molecules; 0.25 eV in the final-state part alone), 0.03 eV for F (3%; 8 molecules; 0.01 eV in the final-state part alone) and 0.03 eV for O (2%; 8 molecules; 0.05 eV in the final-state part alone). In tests on a few insulators and semiconductors, a line moved by 0.03 eV on average and 0.16 at most with the holes twice as far apart, at the same coverage (21 holes, in PBEsol); by 0.03 eV on average and 0.10 at most with a thicker slab (9 holes, in PBEsol); by 0.01 eV on average and 0.08 at most with a finer k-mesh (15 holes, in PBEsol); by 0.03 eV on average and 0.13 at most with a cutoff of 600 eV and exact projectors (9 holes, in r²SCAN). Between our thin slabs of one compound, the distance of the substrate's own lines from each other varies by up to about 0.4 eV (0.7 in SrTiO₃). No shift of a surface species from a free molecule was checked against measurements, and such a one also has the error of the face's vacuum level. The lines are for this coverage, and include the field of the species in the other cells. In three PBEsol tests outside metals, a quarter of the coverage moved a line by 0.14 to 0.37 eV, or 14 to 27% of the species' change to the vacuum level. A line also depends on its structure: bonds 0.02 Å shorter moved one molecule's Hf 4f by 0.22 eV.", "substrate": {"about": "Its own lines are of a hole on one atom near the clean slab's middle, which is only 5 Å under its outermost atoms, moved by their initial-state shifts to the mean of that element's atoms there.", "binding_energy_eV": {"Hf 4f7/2": {"r²SCAN": 23.8, "HSE06": 23.9, "PBEsol": 23.3}, "O 1s": {"r²SCAN": 537.84, "HSE06": 537.95, "PBEsol": 537.83}}, "standard_deviation_of_those_atoms'_levels_in_r²SCAN_eV": {"Hf": 0.08, "O": 0.21}, "electronic_permittivity_in_the_slab's_middle_in_r²SCAN": 4.4, "change_of_the_vacuum_level_from_the_clean_face's_in_r²SCAN_eV": -0.62}, "lines": [{"line": "S 2p3/2", "atom": "S1", "which_is": "S in EtSH, bonded to H and C, and to Hf of the surface", "atoms_like_it_with_itself": 1, "bond_lengths_ang": {"H": [1.34], "C": [1.83], "surface Hf": [2.91]}, "height_over_the_clean_face's_outermost_heavy_atom_ang": 0.7, "binding_energy_eV": {"r²SCAN": 169.81, "HSE06": 169.88, "PBEsol": 169.78}, "shifts": [{"from": "free EtSH's S bonded to H and C", "eV": {"r²SCAN": 0.64, "HSE06": 0.69, "PBEsol": 0.56}, "initial-state_part_in_r²SCAN_eV": 2.12, "final-state_part_in_r²SCAN_eV": -1.48}], "in_r²SCAN": {"bader_charge_without_and_with_the_hole_e": [-0.05, -0.06], "species'_gain_of_bader_electrons_with_the_hole": 0.17, "correction_for_the_hole's_images_already_included_eV": 2.74}}, {"line": "C 1s", "atom": "C2", "which_is": "C in EtSH, bonded to 2 H, C and S", "atoms_like_it_with_itself": 1, "bond_lengths_ang": {"H": [1.09, 1.09], "C": [1.52], "S": [1.83]}, "height_over_the_clean_face's_outermost_heavy_atom_ang": 1.3, "binding_energy_eV": {"r²SCAN": 291.53, "HSE06": 291.58, "PBEsol": 291.49}, "shifts": [{"from": "free EtSH's C bonded to 2 H, C and S", "eV": {"r²SCAN": -0.01, "HSE06": 0.03, "PBEsol": -0.09}, "initial-state_part_in_r²SCAN_eV": 1.18, "final-state_part_in_r²SCAN_eV": -1.19}], "in_r²SCAN": {"bader_charge_without_and_with_the_hole_e": [-0.09, -1.07], "species'_gain_of_bader_electrons_with_the_hole": 0.12, "correction_for_the_hole's_images_already_included_eV": 2.81}}, {"line": "C 1s", "atom": "C3", "which_is": "C in EtSH, bonded to 3 H and C", "atoms_like_it_with_itself": 1, "bond_lengths_ang": {"H": [1.09, 1.09, 1.09], "C": [1.52]}, "height_over_the_clean_face's_outermost_heavy_atom_ang": 2.8, "binding_energy_eV": {"r²SCAN": 291.04, "HSE06": 291.07, "PBEsol": 291.01}, "shifts": [{"from": "free EtSH's C bonded to 3 H and C", "eV": {"r²SCAN": 0.14, "HSE06": 0.16, "PBEsol": 0.09}, "initial-state_part_in_r²SCAN_eV": 1.05, "final-state_part_in_r²SCAN_eV": -0.91}], "in_r²SCAN": {"bader_charge_without_and_with_the_hole_e": [0.05, -1.09], "species'_gain_of_bader_electrons_with_the_hole": 0.1, "correction_for_the_hole's_images_already_included_eV": 3.05}}, {"line": "Hf 4f7/2", "atom": "Hf4", "which_is": "surface Hf bonded to 3 O and 4 F, and to S of the species", "atoms_like_it_with_itself": 1, "bond_lengths_ang": {"O": [1.95, 2.05, 2.28], "F": [2.05, 2.06, 2.13, 2.37], "species S": [2.91]}, "height_over_the_clean_face's_outermost_heavy_atom_ang": -2.1, "binding_energy_eV": {"r²SCAN": 24.65, "HSE06": 24.78, "PBEsol": 24.11}, "shifts": [{"from": "the substrate's own line", "eV": {"r²SCAN": 0.84, "HSE06": 0.88, "PBEsol": 0.81}, "initial-state_part_in_r²SCAN_eV": 0.76, "final-state_part_in_r²SCAN_eV": 0.08}], "in_r²SCAN": {"bader_charge_without_and_with_the_hole_e": [2.68, 2.79], "correction_for_the_hole's_images_already_included_eV": 2.39}}, {"line": "F 1s", "atom": "F5", "which_is": "surface F bonded to Hf", "atoms_like_it_with_itself": 1, "bond_lengths_ang": {"Hf": [1.91]}, "height_over_the_clean_face's_outermost_heavy_atom_ang": -0.5, "binding_energy_eV": {"r²SCAN": 691.16, "HSE06": 691.15, "PBEsol": 691.06}, "in_r²SCAN": {"bader_charge_without_and_with_the_hole_e": [-0.68, 0.04], "correction_for_the_hole's_images_already_included_eV": 2.43}}, {"line": "Hf 4f7/2", "atom": "Hf6", "which_is": "surface Hf bonded to 4 F and 4 O", "atoms_like_it_with_itself": 1, "bond_lengths_ang": {"F": [1.9, 2.07, 2.2, 2.23], "O": [2.1, 2.14, 2.26, 2.39]}, "height_over_the_clean_face's_outermost_heavy_atom_ang": -2.2, "binding_energy_eV": {"r²SCAN": 24.77, "HSE06": 24.89, "PBEsol": 24.21}, "shifts": [{"from": "the substrate's own line", "eV": {"r²SCAN": 0.97, "HSE06": 0.99, "PBEsol": 0.91}, "initial-state_part_in_r²SCAN_eV": 0.65, "final-state_part_in_r²SCAN_eV": 0.32}], "in_r²SCAN": {"bader_charge_without_and_with_the_hole_e": [2.73, 2.92], "correction_for_the_hole's_images_already_included_eV": 2.33}}], "agreement_of_the_functionals": {"shifts_whose_sign_they_agree_on": 3, "shifts_whose_sign_they_disagree_on": 0, "other_shifts_within_0.1_eV_of_zero_in_one_or_more": 2, "their_mean_span": "0.09 eV, or 18% of the shifts' mean size"}, "clean_face's_top_atoms'_binding_energies_in_r²SCAN_eV": ["F bonded to Hf, 0.0 Å deep: 690.96", "Hf bonded to 5 F and 3 O, 1.8 Å deep: 24.59", "F bonded to 2 Hf, 0.9 Å deep: 692.22", "F bonded to 3 Hf, 1.4 Å deep: 693.89", "Hf bonded to 5 F and 4 O, 2.1 Å deep: 25.17", "Hf bonded to 3 O and 4 F, 2.2 Å deep: 24.73", "Hf bonded to 3 F and 4 O, 2.7 Å deep: 24.60"], "structure": {"about": "In Å, with z along the outward normal. The atoms with lines are numbered, and the rest of the species and the slab's nearest atoms follow.", "cell_ang": [[11.87, 0.0, 0.0], [-4.945, 11.033, 0.0], [0.0, 0.0, 25.0]], "atoms": ["S1 0.00 0.00 0.00", "C2 -1.41 -0.99 0.61", "C3 -1.28 -1.25 2.10", "Hf4 0.68 -0.28 -2.81", "F5 -4.12 3.26 -1.18", "Hf6 -1.78 2.05 -2.92", "H -2.15 -1.81 2.44", "H -0.39 -1.84 2.32", "H -1.23 -0.32 2.66", "H -1.44 -1.92 0.05", "H -2.29 -0.40 0.38", "H 0.95 -0.87 0.38", "F -2.19 1.16 -1.30", "Hf -5.04 3.43 -2.85", "O 0.26 1.63 -2.68", "O 0.60 -0.72 -4.81", "F 2.23 -0.73 -1.55", "F -0.51 -1.86 -2.27", "F -1.04 3.47 -1.61", "F 2.60 0.22 -3.61", "O -1.43 0.05 -3.60", "F -3.00 3.83 -3.35", "F -3.93 1.46 -3.08", "O -2.17 2.03 -5.15", "F 1.75 -2.36 -3.17", "O -0.54 3.84 -3.91", "F -1.83 -3.78 -1.62", "F -4.30 7.64 -0.68", "F -3.44 -1.39 -1.82", "F -6.24 1.92 -2.14", "O -5.45 5.33 -2.56", "F -4.85 0.27 -0.65", "F -2.79 6.02 -1.82", "Hf 1.05 3.47 -2.46", "Hf 3.79 -1.63 -2.80", "F 2.77 2.24 -1.83"]}, "run_times": ["the ground state of a slab in VASP, in PBEsol and then r²SCAN and then HSE06, with its answer to a field (141 atoms): 3,658 s on 16 vCPUs (AMD EPYC).", "a core hole of a slab in VASP, in PBEsol and then r²SCAN and then HSE06, 6 runs (141 atoms): 2,041 to 3,789 s each on 16 vCPUs (AMD EPYC, Intel Xeon)."]}